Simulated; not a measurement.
{"molecule": "RuI2(CO)2", "what": "The cross section and rate for the ionisation of dicarbonyldiiodoruthenium by electrons, with its polarisability, in the gas", "formula": "C2I2O2Ru", "ligands": {"CO": "carbonyl"}, "about": "Each species is calculated as one molecule in vacuum, in its lowest form found. Molecules are chosen to fill series, and some have never been made.", "series": ["The ions of Ru(CO)2X2, in the gas", "The ions of RuIₙ(CO)2, in the gas", "The ions of RuI2(CO)ₙ, in the gas"], "method": {"structure": "The lowest form found of the neutral, a singlet, from starts that the learned potential OrbMol-v2 proposed. It was relaxed in ωB97X-D3(BJ), in PySCF.", "cross_section": "The binary-encounter-Bethe (BEB) model of Kim and Rudd (Phys. Rev. A 50, 3954), a formula with no fitted constant, on the binding and kinetic energies of Hartree–Fock orbitals from PySCF 2.15.1. Those are in def2-TZVP. The level with the largest share (88%) of the orbital that ωB97X-D3(BJ)'s ion lacks is moved to ωB97M-V's vertical ionisation energy, as is any that lies above that, and the others keep Hartree–Fock's energies, which are often too deep. The rates depend strongly on those levels, so they're rougher than the peak. It's the total over all the ions that a collision gives, but leaves out excitation followed by autoionisation. Orbitals of like energies are listed together. Atoms beyond Ne have that basis uncontracted, and SBKJC core potentials, after Huo and Kim (Chem. Phys. Lett. 319, 576). Ionisation from those cores is left out.", "on_G₀W₀'s_levels": "The same sum, on ωB97X-D3(BJ)'s orbitals in that basis, with their binding energies from PySCF's G₀W₀ (density-fitted, by analytic continuation), and with no level moved. Each estimates a band of the photoelectron spectrum, without spin–orbit coupling, though beyond about 20 eV a real band often breaks up into satellites. Levels that DFT puts deeper than 40 eV only keep DFT's energies, and are marked so. A level's make-up is Löwdin's, in the free atoms' orbitals.", "dipole_and_polarisability": "ωB97M-V without its VV10 term, in PySCF, with all electrons in x2c-TZVPPall and diffuse functions. The polarisability is the electronic part alone, from the dipole in small static fields."}, "checks_against_measurements": ["On 1 measured peak cross section of a transition metal's compound, BEB on Hartree–Fock's levels is off by 0.30 Å² (2.0%), but that is too few to judge. BEB on G₀W₀'s levels is off by 9.7%.", "The rates, and the cross sections away from the peak, aren't checked.", "On 23 measured first photoelectron bands of transition metals' compounds (mostly closed shells), G₀W₀ is off by a mean of 0.25 eV (2.6%) and at most 0.7 eV, which passes the limit of 5% that was set beforehand. Their deeper levels aren't checked.", "On 16 measured polarisabilities (of hydrides, halides, three metallocenes and OsO4), ωB97M-V is off by a mean of 0.31 Å³ (3.6%), which passes the limit of 6% that was set beforehand, as do its trends. It had no case like this one, so this counts as unchecked."], "vertical_ionisation_energy_eV": {"ωB97M-V": 8.65, "PBE0-D3(BJ)": 8.42, "r²SCAN-D4": 8.31, "B2GP-PLYP-D3(BJ)": 8.36, "CCSD(T)": 8.48}, "Hartree–Fock_orbitals_[binding_eV,kinetic_eV,electrons]": [[9.5, 21.2, 4, "moved to the ionisation energy"], [10.4, 13.2, 4], [10.6, 17.4, 2], [12.8, 22.7, 2], [14.0, 65.2, 2], [14.5, 59.0, 4], [18.5, 55.2, 2], [19.1, 51.9, 6], [19.9, 54.5, 4], [23.3, 70.0, 2], [23.5, 60.7, 2], [23.8, 11.0, 2], [24.2, 17.0, 2], [42.5, 77.9, 4], [63.0, 59.7, 6], [90.4, 37.2, 2], [311.5, 436.1, 4], [563.5, 794.5, 4]], "BEB_cross_section_Å²": {"10 eV": 0.648, "12 eV": 2.37, "15 eV": 5.26, "20 eV": 9.3, "30 eV": 14.9, "50 eV": 18.8, "70 eV": 19.4, "100 eV": 18.5, "200 eV": 14.5, "500 eV": 8.5, "1000 eV": 5.16}, "its_peak": {"eV": 67, "Å²": 19.4}, "BEB_rate_coefficient_for_Maxwellian_electrons_m³_per_s": {"kT = 2 eV": {"value": 1.1e-15, "with_the_methods'_highest_and_lowest_ionisation_energies": [1.1e-15, 1.3e-15]}, "kT = 3 eV": {"value": 7.1e-15, "with_the_methods'_highest_and_lowest_ionisation_energies": [7.1e-15, 7.9e-15]}, "kT = 5 eV": {"value": 3.7e-14, "with_the_methods'_highest_and_lowest_ionisation_energies": [3.7e-14, 4e-14]}, "kT = 10 eV": {"value": 1.6e-13, "with_the_methods'_highest_and_lowest_ionisation_energies": [1.6e-13, 1.7e-13]}}, "on_G₀W₀'s_levels": {"G₀W₀_levels_[binding_eV,kinetic_eV,electrons,make-up]": [[8.8, 26.5, 4, "82% I 5p"], [10.0, 14.2, 4, "94% I 5p"], [10.1, 18.8, 2, "88% I 5p"], [11.7, 64.3, 2, "74% Ru 4d, 22% O 2p"], [11.8, 52.3, 4, "68% Ru 4d"], [12.1, 26.7, 2, "60% I 5p, 29% Ru 4d"], [16.8, 55.3, 6, "55% O 2p, 27% C 2p"], [17.0, 51.3, 2, "57% O 2p, 33% C 2p"], [17.2, 61.1, 2, "36% O 2p, 24% Ru 4d"], [17.5, 51.8, 2, "50% O 2p, 34% C 2p"], [20.0, 66.2, 4, "37% O 2p, 26% C 2s"], [20.7, 11.4, 4, "91% I 5s"], [36.0, 79.0, 4, "56% O 2s"], [55.5, 60.0, 6, "98% Ru 4p", "DFT's"], [79.0, 37.4, 2, "95% Ru 4s", "DFT's"], [284.6, 435.3, 4, "99% C 1s", "DFT's"], [526.4, 793.7, 4, "100% O 1s", "DFT's"]], "BEB_cross_section_Å²": {"10 eV": 0.487, "12 eV": 2.46, "15 eV": 5.89, "20 eV": 10.5, "30 eV": 17.0, "50 eV": 21.4, "70 eV": 21.9, "100 eV": 20.9, "200 eV": 16.4, "500 eV": 9.55, "1000 eV": 5.78}, "its_peak": {"eV": 66, "Å²": 22.0}, "BEB_rate_coefficient_for_Maxwellian_electrons_m³_per_s": {"kT = 2 eV": 1.2e-15, "kT = 3 eV": 7.7e-15, "kT = 5 eV": 4.2e-14, "kT = 10 eV": 1.8e-13}, "agreement": "Its first level, at 8.76 eV, is 2% below ωB97M-V's vertical ionisation energy without its spin–orbit shift. Its peak is 13% above that on Hartree–Fock's levels, and its rate at kT = 3 eV is 9% above theirs."}, "in_ωB97M-V": {"dipole_moment_D": 0.61, "mean_polarisability_Å³": 22.0}, "atoms_in_ωB97X-D3(BJ)_Å": "Ru 0.000 0.000 0.000; I 0.192 -2.450 -0.719; I 0.637 2.477 0.112; C -0.297 -0.274 1.768; O -0.492 -0.445 2.874; C -1.788 0.202 -0.224; O -2.909 0.326 -0.356", "run_times": ["ωB97X-D3(BJ) relaxations of a neutral species, with its vibrations, and its single points in four functionals and with spin–orbit coupling, and its ions at that structure, its Hartree–Fock orbitals and its dipole in small fields, in PySCF (7 atoms): 3,078 s on 8 vCPUs (AMD EPYC).", "a repeat of a neutral's Hartree–Fock orbitals, in PySCF (7 atoms): 18 s on 16 vCPUs (AMD EPYC).", "ωB97X-D3(BJ) single points of a neutral and its cation, with the neutral's Hartree–Fock orbitals and G0W0 levels, in PySCF (7 atoms): 98 s on 8 vCPUs (Intel Xeon)."]}